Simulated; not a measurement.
{"formula": "RbClF4", "space_group": "C2/c", "property": "spin–orbit splittings at the band edges", "method": {"name": "r²SCAN with spin–orbit coupling", "program": "dft", "known_error": "In our tests on 11 semiconductors with no atom heavier than tellurium, r²SCAN's split-off energies were typically 5% under the measured ones (in Carrier and Wei, arXiv:cond-mat/0403409), while its gaps are usually too narrow, and its spin splittings have had only one test against measurement (Sakano et al., arXiv:1205.3005)."}, "notes": ["The bands, and so the gap, were made self-consistent with spin–orbit coupling, with no atom moved.", "The crystal has an inversion, which with time reversal keeps every level twofold, so no band's spins are split.", "Coordinates of k are in the reciprocal axes of the conventional cell.", "The remaining notes are on the crystal's structure and ground state.", "The gap of a halide in r²SCAN is typically 25 to 35% too narrow, by our tests."], "values": {"r²SCAN_gap_without_the_coupling_eV": 4.11, "r²SCAN_gap_with_the_coupling_eV": 4.11, "valence_top_at": "near k = (0.97, 0.25, 0.03)", "conduction_bottom_at": "zone-boundary point k = (0.5, 0.5, −0.5)", "valence_spin_splitting_meV": 0, "valence_spin_splitting_coefficient_α_eV_Å": 0, "conduction_spin_splitting_meV": 0, "conduction_spin_splitting_coefficient_α_eV_Å": 0}, "structure": {"cell": {"a": 10.367, "b": 4.874, "c": 8.613, "beta": 102.32}, "sites": [["Rb", "4e", 0, 0.2311, 0.25], ["Cl", "4c", 0.25, 0.25, 0], ["F", "8f", 0.0711, 0.2667, 0.9341], ["F", "8f", 0.2313, 0.0243, 0.6354]], "relaxed_in": "r²SCAN", "starting_structure": "a calculated one from the Alexandria database"}, "ground_state": {"method": "r²SCAN", "program": "dft", "energy_above_hull_meV_per_atom": 0, "magnetic_order": "none"}, "notes_on_the_results": {"notes": ["Without the coupling, neither edge is a threefold level that lies clear of the other bands, so no split-off energy is given."]}, "run_times": {"this_property": ["r²SCAN+SOC single point with band energies (12 atoms, 50 k-points, with a search for the band edges over many further k-points): 5 s on 16 vCPUs (AMD EPYC)."]}}